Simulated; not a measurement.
{"formula": "Ba5SrAg3", "space_group": "C2/m", "property": "Bader charges", "method": {"name": "r²SCAN, with Bader's analysis of the density", "program": "our DFT code", "known_error": "In our tests on over 100 crystals, our DFT code's and VASP's mean charges of an element differed by 0.01 e in the median, and by about 0.3 e at most, in perchlorates, where our DFT code's match a calculation with all the electrons."}, "notes": ["Sites are numbered by element in the order of the structure's list, and are given only where an element's atoms differ by 0.05 e or more.", "A Bader charge is not an oxidation state: in a salt it's usually smaller, and in an alloy it also counts how the atoms share the space.", "Our own script averages the atoms' charges, and gives any maximum of the density on a bond between two like atoms of a non-metal or metalloid to those atoms.", "Electrons between the atoms, as in an electride, count as an atom's unless the density has a maximum there."], "structure": {"cell": {"a": 11.139, "b": 12.624, "c": 12.927, "beta": 112.97}, "sites": [["Ba", "4g", 0, 0.2628, 0], ["Ba", "4i", 0.2376, 0, 0.5785], ["Ba", "4i", 0.2373, 0, 0.9147], ["Ba", "8j", 0.0028, 0.2653, 0.6677], ["Sr", "4i", 0.2322, 0, 0.2444], ["Ag", "2a", 0, 0, 0], ["Ag", "2d", 0, 0.5, 0.5], ["Ag", "4i", 0.0014, 0, 0.331], ["Ag", "4i", 0.4955, 0, 0.1698]], "relaxed_in": "r²SCAN", "starting_structure": "a calculated one from the Alexandria database"}, "values": {"mean_charges_e": {"Ba": 0.81, "Sr": 1.03, "Ag": -1.69}, "charges_of_unlike_sites_e": {"Ba1": 0.73, "Ba2": 0.89, "Ba3": 0.9, "Ba4": 0.76, "Ag1": -1.63, "Ag2": -1.81, "Ag3": -1.56, "Ag4": -1.79}, "mean_basin_volumes_Å3": {"Ba": 45.3, "Sr": 33.2, "Ag": 52.9}}, "ground_state": {"method": "r²SCAN", "program": "our DFT code", "energy_above_hull_meV_per_atom": 89, "magnetic_order": "none"}, "run_times": {"this_property": ["Our DFT code, r²SCAN single point with Bader charges (18 atoms, 120 k-points): 75 s on 16 vCPUs (Intel Xeon)."]}}